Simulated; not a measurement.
{"reaction": "Hf(NiPr2)4 → HfH(NiPr2)3 + iPrN=CMe2", "what": "β-Hydride elimination from NiPr2 in tetrakis(diisopropylamido)hafnium, in the gas", "ligands": {"NiPr2": "diisopropylamido"}, "about": "Each species is calculated as one uncharged molecule in vacuum, in its lowest form found, whatever its form in a real solid, liquid or vapour. Molecules are chosen to fill series, and some have never been made.", "series": ["β-Hydride elimination from NiPr2 in M(NiPr2)4, in the gas", "β-Hydride elimination from X in HfX4, in the gas", "β-Hydride elimination from NiPr2 in Hf(NiPr2)Z3, in the gas"], "method": {"program": "The DFT code, in Gaussian basis sets, with all electrons and scalar relativity (X2C).", "structures": "Shapes, conformers and spins were searched with the learned potential OrbMol-v2. The lowest few of each spin were then relaxed in PBE0-D3(BJ), which also gave the harmonic vibrations. That used x2c-TZVPPall on C and H, and the energies' basis on other atoms.", "energies": "Single points on those structures, each with a search for lower electronic states, in x2c-TZVPPall (quadruple zeta from K on) with added diffuse functions, and with no counterpoise correction. Open shells are unrestricted, and so is a singlet where that lowers it. Each species has the spin that is lowest in ωB97M-V, which is the main method. ωB97M(2) is a double hybrid.", "thermal_terms": "An ideal gas at 1 bar, of rigid rotors with PBE0-D3(BJ)'s unscaled harmonic vibrations. The entropy of modes under about 100 cm⁻¹ is damped by Grimme's formula. Only one conformer counts, so entropies and free energies of floppy molecules are rough. All the methods share these terms, and the spin–orbit shift.", "charges_and_bond_orders": "Intrinsic charges and spin populations come from the DFT code's own form of intrinsic atomic orbitals, and bond orders are Wiberg–Mayer indices in similar orbitals.", "spin_orbit_coupling": "Its shift is that of self-consistent two-component PBE0, in a triple-zeta basis with spin–orbit core potentials on heavy atoms. A light degenerate radical has its first-order lowering instead, and a free F, Cl or Br atom has its hydride's shift plus that lowering (an atom's from the DFT code's built-in PBE atom)."}, "check_against_measurements": "This kind of step is unchecked, as the check had no such case. On 16 measured enthalpies of reductive elimination (of H2, CH4, SiH4 or a halogen, mostly from groups 13 and 14), ωB97M-V is off by a mean of 11 kJ/mol (3.7%), and passes the marks that were set beforehand.", "check_of_the_search": "Of 139 random reactions that were searched again, with 2.5 times the effort and other random starts, 0 of 263 species and 2 of 32 saddles came out over 4 kJ/mol lower. The largest fall in a barrier was 41 kJ/mol (13%). The reaction enthalpies moved by a mean of 0.1 kJ/mol (0.04%). That leaves out 1 whose repeat hadn't ended.", "products_less_reactants": {"enthalpy_at_298_K_kJ_per_mol": {"ωB97M-V": 136.4, "PBE0-D3(BJ)": 134.8, "r²SCAN-D4": 123.2, "ωB97M(2)": 136.3}, "agreement": "The 4 values agree on its sign. They span 13 kJ/mol, or 10% of ωB97M-V's.", "its_parts_kJ_per_mol": {"ωB97M-V electronic energy": 159.2, "spin–orbit shift": -0.1, "PBE0-D3(BJ) zero-point energy": -25.9, "heating to 298 K": 3.3}, "PBE0-D3(BJ)_entropy_at_298_K_J_per_mol_K": 237, "ωB97M-V_Gibbs_energy_at_1_bar_kJ_per_mol": {"298 K": 66, "500 K": 19, "700 K": -27}, "D3(BJ)_dispersion's_part_of_PBE0's_value_kJ_per_mol": 62.3}, "barrier": {"path": "One step, in the reactant's spin, in which a hydrogen moves from the ligand's β carbon to the centre, through a four-membered ring. No other mechanism was searched, and one may be faster.", "search": "It's the lowest found in 48 tries with the learned potential OrbMol-v2, refined in ωB97M-V. It was followed downhill to both sides in ωB97M-V too.", "check_against_measurements": "This reaction counts as unchecked, as the check had too few cases like it. A check on 9 measured activation energies (of β-hydride elimination from alkyls of B, Al and Ga, and of the decay of SiH4, Si2H6 and GeH4) missed its marks, as only 5 gave a saddle in PBE0. With ωB97M-V added for such saddles, 9 of the same cases give one, and ωB97M-V is off by a mean of 10 kJ/mol (6.3%), and most on Si2H6, whose saddle lies under its products. Its changes between like molecules are 83% off, and too few are clear for a verdict.", "notes": ["PBE0-D3(BJ) gave no saddle here that could be followed down to both sides, so for this barrier the structures and vibrations of the saddle and the reactants are ωB97M-V's."], "from_the_separate_reactants_to_the_saddle_without_tunnelling": {"enthalpy_at_298_K_kJ_per_mol": {"ωB97M-V": 157.0, "PBE0-D3(BJ)": 163.0, "r²SCAN-D4": 152.5, "ωB97M(2)": 159.4}, "agreement": "The 4 values agree on its sign. They span 11 kJ/mol, or 7% of ωB97M-V's.", "its_parts_kJ_per_mol": {"ωB97M-V electronic energy": 171.1, "spin–orbit shift": 0.1, "ωB97M-V zero-point energy": -11.9, "heating to 298 K": -2.3}, "ωB97M-V_entropy_at_298_K_J_per_mol_K": -21, "ωB97M-V_Gibbs_energy_at_1_bar_kJ_per_mol": {"298 K": 163, "500 K": 166, "700 K": 168}, "D3(BJ)_dispersion's_part_of_PBE0's_value_kJ_per_mol": 0.6}, "saddle_in_ωB97M-V_with_PBE0's_charges_and_orders": {"imaginary_wavenumber_cm⁻¹": 102, "breaking": [{"bond": "C–H", "length_Å": 2.067, "order": 0.11}, {"bond": "Hf–N", "length_Å": 2.499, "order": 0.33}], "forming": [{"bond": "Hf–H", "length_Å": 1.894, "order": 0.61}], "moving_hydrogen's_intrinsic_charge_e": -0.33, "centre's_intrinsic_charge_e": 1.26, "atoms_Å": "Hf 0.000 0.000 0.000; C -2.341 0.559 3.255; C -2.161 0.734 1.772; C -2.052 2.170 1.341; N -2.337 -0.179 0.866; C -3.011 -1.440 1.244; C -3.031 -2.384 0.055; C -4.453 -1.149 1.658; H -1.519 1.069 3.754; H -2.358 -0.479 3.570; H -3.267 1.043 3.570; H -0.094 0.724 1.748; H -3.066 2.585 1.383; H -1.414 2.745 2.005; H -1.704 2.259 0.314; H -2.493 -1.933 2.075; H -3.619 -1.947 -0.756; H -3.491 -3.332 0.334; H -2.026 -2.574 -0.307; H -4.980 -2.084 1.852; H -4.964 -0.632 0.844; H -4.526 -0.533 2.552; C 0.198 3.275 -1.643; C -0.231 2.113 -2.530; C 0.879 1.772 -3.528; N -0.641 0.956 -1.729; C -1.823 0.257 -2.273; C -1.697 -0.183 -3.735; C -3.121 1.051 -2.096; H 0.997 2.954 -0.977; H 0.559 4.112 -2.243; H -0.632 3.631 -1.031; H -1.094 2.456 -3.112; H 0.562 1.013 -4.240; H 1.180 2.658 -4.092; H 1.752 1.391 -3.004; H -1.941 -0.661 -1.685; H -2.552 -0.805 -4.006; H -0.791 -0.759 -3.912; H -1.694 0.677 -4.406; H -3.306 1.253 -1.044; H -3.970 0.489 -2.491; H -3.079 1.999 -2.635; C 1.923 2.861 1.634; C 2.544 1.484 1.412; C 2.587 0.712 2.732; N 1.915 0.743 0.303; C 2.905 0.286 -0.686; C 3.874 -0.754 -0.117; C 3.710 1.422 -1.335; H 2.395 3.360 2.483; H 2.046 3.496 0.758; H 0.857 2.762 1.843; H 3.587 1.666 1.140; H 1.580 0.568 3.126; H 3.168 1.265 3.473; H 3.052 -0.266 2.601; H 2.342 -0.201 -1.494; H 3.331 -1.589 0.322; H 4.501 -0.310 0.659; H 4.539 -1.137 -0.895; H 4.501 1.781 -0.675; H 4.192 1.069 -2.249; H 3.075 2.269 -1.589; C 1.914 -3.074 -2.142; C 0.574 -2.384 -1.876; C -0.563 -3.207 -2.494; N 0.372 -1.998 -0.465; C 0.815 -2.953 0.551; C 0.632 -2.303 1.916; C 0.119 -4.317 0.546; H 2.746 -2.500 -1.739; H 2.062 -3.179 -3.217; H 1.950 -4.075 -1.709; H 0.602 -1.443 -2.437; H -0.663 -4.187 -2.030; H -0.367 -3.362 -3.557; H -1.519 -2.694 -2.408; H 1.889 -3.151 0.430; H -0.428 -2.119 2.116; H 1.007 -2.941 2.716; H 1.172 -1.356 1.984; H -0.962 -4.211 0.641; H 0.328 -4.887 -0.357; H 0.477 -4.907 1.392"}}, "rates": {"method": "Transition-state theory for this one path, with no tunnelling or recrossing. It's capped where the step or its reverse would outrun the collisions of hard spheres 5 Å across. It's the forward rate alone, in the high-pressure limit, so a small molecule at a reactor's pressure can be far slower, and a surface far faster. The rates aren't checked against measurements, and an error of 10 kJ/mol changes one 8-fold at 300 °C. The methods share their entropies, whose error can be tenfold too, and isn't in the spread.", "200 °C": {"log10_of_the_rate_per_s": {"ωB97M-V": -5.3, "PBE0-D3(BJ)": -6.0, "r²SCAN-D4": -4.8, "ωB97M(2)": -5.6}, "spread_across_methods_in_powers_of_ten": 1.2, "in_ωB97M-V": {"set_by": "the saddle", "ΔH_kJ_per_mol": 156, "log10_of_the_prefactor_of_exp(−ΔH/RT)_per_s": 12.0}}, "300 °C": {"log10_of_the_rate_per_s": {"ωB97M-V": -2.1, "PBE0-D3(BJ)": -2.7, "r²SCAN-D4": -1.7, "ωB97M(2)": -2.4}, "spread_across_methods_in_powers_of_ten": 1.0, "in_ωB97M-V": {"set_by": "the saddle", "ΔH_kJ_per_mol": 156, "log10_of_the_prefactor_of_exp(−ΔH/RT)_per_s": 12.1}}, "400 °C": {"log10_of_the_rate_per_s": {"ωB97M-V": 0.1, "PBE0-D3(BJ)": -0.4, "r²SCAN-D4": 0.4, "ωB97M(2)": -0.1}, "spread_across_methods_in_powers_of_ten": 0.8, "in_ωB97M-V": {"set_by": "the saddle", "ΔH_kJ_per_mol": 156, "log10_of_the_prefactor_of_exp(−ΔH/RT)_per_s": 12.2}}}, "species": [{"species": "Hf(NiPr2)4", "name": "tetrakis(diisopropylamido)hafnium", "formula": "C24H56HfN4", "spin": "singlet", "starts_relaxed": {"by the learned potential": 104, "by DFT, until clearly higher": 2}, "in_PBE0-D3(BJ)": {"bonds_to_the_centre": [{"ligand": "NiPr2", "count": 2, "distances_Å": {"Hf–N": 2.059}, "bond_order": 0.93, "relaxed_force_constant_N_per_m": 265, "ligand's_intrinsic_charge_e": -0.33}, {"ligand": "NiPr2", "count": 2, "distances_Å": {"Hf–N": 2.071}, "bond_order": 0.92, "relaxed_force_constant_N_per_m": 256, "ligand's_intrinsic_charge_e": -0.34}], "angles_degrees": {"N–Hf–N": [106, 107, 108, 110, 111, 114]}, "centre's_charge_e": {"intrinsic": 1.34, "Bader": 2.46}, "dipole_moment_D": 0.41, "highest_filled_level_eV": -5.46, "orbital_gap_eV": 5.24, "zero_point_energy_kJ_per_mol": 2049.7, "entropy_at_298_K_J_per_mol_K": 951, "strongest_harmonic_infrared_bands_[cm⁻¹,km/mol]": [[1209, 177], [1217, 210], [3049, 194], [3055, 241], [3122, 216]], "atoms_Å": "Hf 0.000 0.000 0.000; C -1.637 1.658 3.333; C -1.612 1.508 1.813; C -2.750 2.331 1.214; N -1.556 0.122 1.344; C -2.672 -0.714 1.771; C -2.345 -1.593 2.977; C -3.198 -1.568 0.628; H -1.530 2.708 3.613; H -0.842 1.094 3.816; H -2.592 1.309 3.734; H -0.680 1.989 1.467; H -3.724 1.911 1.473; H -2.723 3.353 1.598; H -2.670 2.371 0.130; H -3.493 -0.054 2.077; H -1.637 -2.377 2.707; H -3.250 -2.080 3.351; H -1.910 -1.012 3.789; H -3.979 -2.248 0.976; H -2.394 -2.170 0.200; H -3.615 -0.948 -0.166; C -0.077 3.327 -1.312; C -0.324 2.237 -2.345; C 0.859 2.128 -3.305; N -0.658 0.970 -1.708; C -1.764 0.246 -2.344; C -1.551 -0.051 -3.829; C -3.125 0.915 -2.168; H 0.708 3.024 -0.618; H 0.232 4.260 -1.790; H -0.979 3.523 -0.731; H -1.186 2.560 -2.942; H 0.674 1.386 -4.080; H 1.054 3.087 -3.793; H 1.763 1.834 -2.772; H -1.831 -0.729 -1.838; H -2.338 -0.714 -4.193; H -0.591 -0.527 -4.022; H -1.597 0.867 -4.418; H -3.385 1.002 -1.116; H -3.904 0.332 -2.665; H -3.135 1.915 -2.608; C 1.883 2.915 2.060; C 2.292 1.455 1.884; C 1.952 0.640 3.124; N 1.762 0.850 0.664; C 2.783 0.631 -0.370; C 3.798 -0.449 -0.005; C 3.515 1.904 -0.790; H 2.404 3.356 2.914; H 2.127 3.500 1.174; H 0.812 3.013 2.245; H 3.385 1.457 1.811; H 0.885 0.417 3.159; H 2.217 1.181 4.034; H 2.484 -0.311 3.126; H 2.252 0.270 -1.268; H 3.307 -1.409 0.145; H 4.335 -0.190 0.910; H 4.540 -0.567 -0.798; H 4.164 2.265 0.011; H 4.149 1.709 -1.658; H 2.821 2.703 -1.048; C 1.909 -2.701 -2.395; C 0.519 -2.240 -1.962; C -0.538 -3.177 -2.551; N 0.396 -1.966 -0.526; C 0.793 -3.045 0.372; C 1.151 -2.487 1.740; C -0.249 -4.151 0.545; H 2.684 -2.034 -2.016; H 1.970 -2.710 -3.486; H 2.132 -3.714 -2.054; H 0.371 -1.271 -2.446; H -0.309 -4.225 -2.353; H -0.578 -3.057 -3.636; H -1.528 -2.962 -2.147; H 1.702 -3.518 -0.021; H 0.322 -1.911 2.161; H 1.371 -3.292 2.443; H 2.017 -1.832 1.686; H -1.161 -3.756 0.994; H -0.519 -4.623 -0.396; H 0.142 -4.928 1.207"}}, {"species": "HfH(NiPr2)3", "name": "tris(diisopropylamido)hydridohafnium", "formula": "C18H43HfN3", "spin": "singlet", "starts_relaxed": {"by the learned potential": 60, "by DFT, until clearly higher": 2}, "in_PBE0-D3(BJ)": {"bonds_to_the_centre": [{"ligand": "H", "count": 1, "distances_Å": {"Hf–H": 1.869}, "bond_order": 0.8, "relaxed_force_constant_N_per_m": 154, "ligand's_intrinsic_charge_e": -0.36}, {"ligand": "NiPr2", "count": 2, "distances_Å": {"Hf–N": 2.03}, "bond_order": 1.01, "relaxed_force_constant_N_per_m": 301, "ligand's_intrinsic_charge_e": -0.28}, {"ligand": "NiPr2", "count": 1, "distances_Å": {"Hf–N": 2.045}, "bond_order": 0.96, "relaxed_force_constant_N_per_m": 289, "ligand's_intrinsic_charge_e": -0.32}], "angles_degrees": {"H–Hf–N": [103, 108, 109], "N–Hf–N": [110, 113]}, "centre's_charge_e": {"intrinsic": 1.22, "Bader": 2.36}, "dipole_moment_D": 1.39, "highest_filled_level_eV": -5.78, "orbital_gap_eV": 5.53, "zero_point_energy_kJ_per_mol": 1549.2, "entropy_at_298_K_J_per_mol_K": 801, "strongest_harmonic_infrared_bands_[cm⁻¹,km/mol]": [[1229, 185], [1630, 251], [3043, 144], [3121, 221], [3133, 138]], "atoms_Å": "Hf 0.000 0.000 0.000; H -0.263 1.331 -1.286; C -0.592 -2.885 -2.558; C -1.114 -2.850 -1.125; C -0.244 -3.693 -0.207; N -1.231 -1.494 -0.613; C -2.588 -0.941 -0.585; C -3.206 -0.760 -1.967; C -3.533 -1.716 0.330; H -0.551 -3.910 -2.935; H 0.414 -2.468 -2.610; H -1.229 -2.300 -3.222; H -2.111 -3.307 -1.135; H -0.138 -4.713 -0.585; H 0.752 -3.253 -0.125; H -0.671 -3.737 0.796; H -2.503 0.073 -0.152; H -2.556 -0.155 -2.599; H -4.177 -0.266 -1.890; H -3.366 -1.725 -2.453; H -3.787 -2.689 -0.095; H -3.083 -1.881 1.308; H -4.469 -1.170 0.467; C 3.257 0.371 1.854; C 3.028 -0.798 0.907; C 2.765 -2.080 1.685; N 1.955 -0.531 -0.041; C 2.341 -0.503 -1.452; C 3.219 0.694 -1.800; C 2.978 -1.801 -1.939; H 4.091 0.168 2.529; H 2.365 0.550 2.457; H 3.476 1.283 1.296; H 3.958 -0.943 0.347; H 1.815 -2.011 2.223; H 2.707 -2.939 1.016; H 3.554 -2.267 2.417; H 1.404 -0.369 -2.032; H 3.460 0.706 -2.865; H 2.710 1.626 -1.549; H 4.161 0.657 -1.247; H 2.373 -2.666 -1.670; H 3.971 -1.935 -1.504; H 3.097 -1.786 -3.024; C -2.499 0.079 3.342; C -1.076 -0.195 2.864; C -0.130 -0.245 4.062; N -0.603 0.711 1.820; C -0.686 2.140 2.118; C 0.540 2.876 1.593; C -1.947 2.786 1.543; H -2.820 -0.702 4.036; H -2.561 1.032 3.871; H -3.203 0.104 2.510; H -1.076 -1.199 2.417; H 0.874 -0.535 3.754; H -0.484 -0.964 4.805; H -0.064 0.728 4.554; H -0.704 2.274 3.207; H 0.641 2.743 0.508; H 0.452 3.950 1.767; H 1.452 2.520 2.069; H -2.850 2.275 1.874; H -2.019 3.835 1.844; H -1.917 2.749 0.451"}}, {"species": "iPrN=CMe2", "name": "N-isopropyl-2-propanimine", "formula": "C6H13N", "smiles": "CC(C)=NC(C)C", "spin": "singlet"}], "run_times": ["search over shapes, conformers and spins, with the learned potential OrbMol-v2, 3 runs (20 to 85 atoms): 51 to 4,175 s each on 4 vCPUs (AMD EPYC).", "PBE0-D3(BJ) relaxations and vibrations, in the DFT code (85 atoms): 132 s on one H200.", "single points in four functionals, with PBE0's charges and bond orders, in the DFT code, 3 runs (85 atoms): 69 to 72 s each on one H200.", "PBE0-D3(BJ) relaxations and vibrations, in the DFT code (65 atoms): 1,968 s on 32 vCPUs (Intel Xeon).", "single points in four functionals, with PBE0's charges and bond orders, in the DFT code (65 atoms): 906 s on 32 vCPUs (Intel Xeon).", "PBE0-D3(BJ) relaxations and vibrations, in the DFT code (20 atoms): 37 s on 8 vCPUs (AMD EPYC).", "single points in four functionals, with PBE0's charges and bond orders, in the DFT code (20 atoms): 65 s on 8 vCPUs (AMD EPYC).", "PBE0 single points without and with spin–orbit coupling, in the DFT code, 4 runs (65 to 85 atoms): 62 to 128 s each on 32 vCPUs (AMD EPYC, Intel Xeon).", "PBE0 single points without and with spin–orbit coupling, in the DFT code (20 atoms): 14 s on 4 vCPUs (AMD EPYC).", "search for the saddle point, with the learned potential OrbMol-v2 (85 atoms): 7,864 s on 4 vCPUs (AMD EPYC).", "PBE0-D3(BJ) saddle search and vibrations, in the DFT code (85 atoms): 129 s on one H200.", "ωB97M-V saddle search, relaxations and vibrations, in the DFT code (85 atoms): 501 s on one H200."]}